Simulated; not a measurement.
{"formula": "CaIr2P", "space_group": "I4_1/amd", "property": "relaxed structure and formation energy", "method": {"name": "r²SCAN", "program": "our DFT code", "known_error": "On compounds other than oxides and halides in our tests, it missed measured formation enthalpies by 0.06 eV per atom and volumes by 1.6% on average. Its competing phases and elements may have used any of our builds. Put on one zero, their energies agreed within 0.13 meV per atom in nine of ten, but about one magnetic run in fifty ended in another state."}, "notes": ["A learned potential took the relaxation's first steps, and DFT finished it. No distortion of lower symmetry was looked for, except any that an order of spins or orbitals brings, so the crystal may be unstable against one.", "The values with spin–orbit coupling rest on a further run, with no atom moved. All the others leave it out. In our tests on six compounds, our DFT code and VASP differed by 0.01 eV per atom on average in the coupling's effect on the formation energy.", "The hull is built from a list of measured and predicted phases of these elements, in the same method. Most of those were relaxed by a learned potential and then loosely by DFT, which in a few left the potential's cell as it was.", "In our tests the cohesive energies of 22 transition metals missed by 0.4 eV per atom on average, and a compound carries its elements' errors in proportion.", "The states at the Fermi level are averaged over about 0.1 eV.", "A label such as Ir1 counts that element's sites, in the structure's order.", "The formation energy is relative to fcc Ca, fcc Ir and black P (measured enthalpies usually start from red P or else from white P, which lies higher).", "Our list of phases has no other structure of this formula, so none was compared."], "values": {"formation_energy_eV_per_atom": -0.876, "energy_above_hull_meV_per_atom": 0, "cohesive_energy_eV_per_atom": 5.81, "band_gap_eV": 0.0, "states_at_fermi_level_per_eV_per_atom": 0.2, "unenhanced_sommerfeld_coefficient_mJ_per_K2_per_mol_of_atoms": 0.48, "density_g_per_cm3": 10.94, "volume_Å3_per_atom": 17.29, "magnetic_order": "none", "formation_energy_with_spin_orbit_eV_per_atom": -0.851, "band_gap_with_spin_orbit_eV": 0.0, "states_at_fermi_level_with_spin_orbit_per_eV_per_atom": 0.23, "dimensions_of_bonding": 3, "is_polar": false, "nearest_neighbours_Å": {"Ir–P": 2.23, "Ca–Ir": 2.99}, "neighbours": {"Ca": "10 Ir (4 at 2.99, 2 at 3.15 and 4 at 3.29 Å) and 4 P at 3.12 Å", "Ir1": "4 P at 2.40 Å, 4 Ir at 2.84 Å and 4 Ca at 3.29 Å [IrP₄ tetrahedron, angles 107 to 114°]", "Ir2": "4 P at 2.40 Å, 4 Ir at 2.84 Å and 4 Ca at 3.29 Å [IrP₄ tetrahedron, angles 107 to 114°]", "Ir3": "1 P at 2.23 Å, 2 Ir at 2.50 Å and 6 Ca (4 at 2.99 and 2 at 3.15 Å)", "P": "5 Ir (1 at 2.23 and 4 at 2.40 Å) and 4 Ca at 3.12 Å"}, "shortest_distances_of_other_pairs_Å": {"Ca–Ca": 3.91}, "lowest_mixture_of_other_formulas": [{"formula": "Ca4Ir8P7", "space_group": "P2_1/m", "share_of_atoms": 0.679, "formation_energy_eV_per_atom": -1.003, "structure_is_from": "the Materials Project"}, {"formula": "CaIr2", "space_group": "P6_3/mmc", "share_of_atoms": 0.321, "formation_energy_eV_per_atom": -0.545, "structure_is_by_analogy": true}], "energy_above_that_mixture_meV_per_atom": -20}, "structure": {"origin_choice": 2, "cell": {"a": 4.016, "c": 34.298}, "sites": [["Ca", "8e", 0, 0.25, 0.0488], ["Ir", "4a", 0, 0.75, 0.125], ["Ir", "4b", 0, 0.25, 0.375], ["Ir", "8e", 0, 0.25, 0.2282], ["P", "8e", 0, 0.25, 0.1632]], "relaxed_in": "r²SCAN", "before_relaxation": {"source": "a calculated one, made by putting other elements into a structure from the Materials Project or the Crystallography Open Database and relaxing it with the learned potential PET-OMat", "space_group": "I4_1/amd", "origin_choice": 2, "cell": {"a": 4.047, "c": 34.535}, "sites": [["Ca", "8e", 0, 0.25, 0.0485], ["Ir", "4a", 0, 0.75, 0.125], ["Ir", "4b", 0, 0.25, 0.375], ["Ir", "8e", 0, 0.25, 0.2283], ["P", "8e", 0, 0.25, 0.1633]]}}, "notes_on_the_results": {"notes": ["Through its 4 P, Ca shares edges with 4 Ca and 4 Ir, and corners with 4 Ca (Ca–P–Ca 131°) and 12 Ir. Through their 4 P, Ir1 and Ir2 each share edges with 4 Ca and 4 Ir, and corners with 8 Ca and 8 Ir (Ir–P–Ir 114 to 123°). Through its 1 P, Ir3 shares corners with 4 Ca and 4 Ir (Ir–P–Ir 123°).", "No lower state came from starting with parallel spins.", "It has no gap, as the valence and conduction bands overlap, by at least 0.32 eV.", "With spin–orbit coupling it has no gap, as the valence and conduction bands overlap by at least 0.24 eV. Without it there is none, as they overlap by at least 0.32 eV. The two overlaps come from different k-points, so a change in them needn't all be the coupling's."]}, "run_times": {"relaxation_and_ground_state": ["The learned potential PET-MAD, first guess at the structure, which DFT may not use (16 atoms): 13 s on 4 vCPUs (AMD EPYC).", "Our DFT code, r²SCAN single point, 5 runs (16 atoms): from 15 s (121 k-points, light settings) to 27 s (288 k-points) on 4 vCPUs (AMD EPYC), summing to 1.7 min.", "Our DFT code, r²SCAN relaxation (16 atoms, 243 k-points, 5 steps): 14 s on 16 vCPUs (AMD EPYC).", "Our DFT code, r²SCAN single point with band energies, 4 runs (16 atoms, 200 k-points): from 11 s (bands at 30 k-points) to 33 s (bands at 294 k-points) on 16 vCPUs (AMD EPYC), summing to 73 s.", "Our DFT code, r²SCAN single point with density of states (16 atoms, 81 k-points, 648-point k-mesh for the density of states): 14 s on 16 vCPUs (AMD EPYC).", "Our DFT code, r²SCAN+SOC single point with density of states (16 atoms, 81 k-points, 648-point k-mesh for the density of states): 34 s on 16 vCPUs (AMD EPYC).", "Our DFT code, r²SCAN+SOC single point with band energies (16 atoms, 81 k-points, bands at 11 k-points): 16 s on 16 vCPUs (AMD EPYC).", "Together these used 48 vCPU-minutes."]}}